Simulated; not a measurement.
{"material": "BaZr₀.₅Sn₀.₅O₃/Sr₀.₅Pb₀.₅Zr₀.₇₅Hf₀.₂₅O₃ on Sr₀.₅Pb₀.₅Zr₀.₇₅Hf₀.₂₅O₃(001)", "family": "junctions of perovskite oxides", "design": {"substrate": "Sr0.5Pb0.5Zr0.75Hf0.25O3", "face": "001", "first": "BaZr0.5Sn0.5O3", "second": "Sr0.5Pb0.5Zr0.75Hf0.25O3"}, "junction": "BaZr₀.₅Sn₀.₅O₃/Sr₀.₅Pb₀.₅Zr₀.₇₅Hf₀.₂₅O₃ on Sr₀.₅Pb₀.₅Zr₀.₇₅Hf₀.₂₅O₃(001)", "structure": "perovskite", "substrate": "Sr₀.₅Pb₀.₅Zr₀.₇₅Hf₀.₂₅O₃", "face": "(001)", "method": {"program": "dft", "version": "0.2.0 for most permittivities and relaxations of superlattices", "settings": "PAW at 520 eV. Each layer is relaxed in r²SCAN as a strained bulk crystal. Its band edges are those of a dielectric-dependent hybrid, which is PBE0 with its share of exact exchange set once to the inverse of the layer's electronic permittivity in r²SCAN. r²SCAN adds the shifts from a finer k-mesh and from spin–orbit coupling. The potentials at the atoms of an r²SCAN superlattice line up the two layers, whose middles are held while the interfaces relax, and the barriers are the mean of its two interfaces'."}, "check_against_measurements": {"summary": "The barrier for holes was compared with five measured junctions (Schafranek et al., 2011; Treske et al., 2015; Baniecki et al., 2017; Kim et al., 2019; Hoffmann et al., 2026), which are too few for a verdict. Two of the five are photoemission values that their authors think 0.3 and 0.4 eV too small, and two more junctions were left out since laboratories disagree. Its mean error was 0.58 eV in a value, more than the measured values' mean size of 0.34 eV, and 0.43 eV in a change between two junctions, which beats predicting no change (0.73 eV) only through one of the five. Two barriers calculated as 1.1 eV were measured as 0.16 and 0.30 eV, and one calculated as −0.54 eV as 0.15 eV. HSE06, which hadn't been chosen beforehand, did better on the same five, with 0.37 eV in a value and 0.16 eV in a change. The barrier for electrons did worse than predicting no change, with a mean error of 1.2 eV on six junctions, whose values were derived from valence offsets and gaps, or from tunnelling fits that their authors call underestimates (Kim et al., 2017 and 2019; Cho et al., 2021). Alloys and the gaps are unchecked.", "properties": {"barrier for holes": {"bar": "missed, with too few cases, an error in a change of 0.43 eV, against a bar of 0.35 and 0.73 for predicting no change, and an error in a value of 0.58 eV, against a bar of 0.17", "least_change_taken_as_resolved": "0.75 eV"}}, "failed": {"barrier for electrons": "an error in a change of 0.83 eV, against a bar of 0.13 and 0.27 for predicting no change"}}, "warnings": "An alloy is one small ordered cell, the interfaces are undoped, and the atoms don't vibrate. Whether a layer could be grown, or would relax its strain, separate or take another structure, is untested. Each bulk layer keeps a centre of inversion, so a ferroelectric is calculated unpolarised. The superlattice's free planes can polarise. In five junctions with a titanate, barring their moves in the plane changed the r²SCAN line-up by up to 0.05 eV. Relaxed in the DFT code's r²SCAN, eleven alloys' lattice constants lay from 0.1% below to 0.8% above the interpolated ones, so an alloy's strains can be out by that much. Two B cations in equal amounts are in rock-salt order, whose gap may be far from a random alloy's. The layers share an AO plane at one interface and a BO₂ plane at the other, and the barriers are the mean of the two. Those planes leave no charge even where the cations' valences differ, so any electron gas is left out.", "definitions": "The barrier for electrons is the second layer's conduction edge less the first's, and that for holes is the first's valence edge less the second's. Of the four methods, the last is the result, and the only one that the check against measurements speaks of. The substrate only sets the lattice in the plane. Strain is positive under tension, against a lattice that in an alloy is interpolated linearly between calculated ones.", "barriers_from_the_first_layer_into_the_second_eV": {"r²SCAN": {"electrons": -0.677, "holes": -0.779}, "HSE06": {"electrons": -0.672, "holes": -1.109}, "dielectric-dependent hybrid": {"electrons": -0.78, "holes": -1.261}, "that hybrid with spin–orbit coupling": {"electrons": -1.042, "holes": -1.266}}, "calculated_alignment": "straddling (type I)", "layers": [{"material": "BaZr₀.₅Sn₀.₅O₃", "is_an_ordered_model_of_an_alloy": true, "strains_along_the_cell_vectors_in_the_plane_percent": [-1.26, -1.26], "principal_strains_in_the_plane_percent": [-1.26, -1.26], "strain_along_the_growth_percent": 0.71, "mean_bonds_A": {"Zr–O": 2.084, "Sn–O": 2.059}, "mean_B_O_B_angles_degrees": {"in the plane": 179.9, "across the plane": 179.9}, "electronic_permittivity_r2scan": 4.27, "share_of_exact_exchange": 0.234, "orbitals_of_the_edges_r2scan": {"valence": {"O 2p": 1.0}, "conduction": {"O 2s": 0.175, "O 2p": 0.115, "Zr 5s": 0.009, "Zr 4d": 0.287, "Sn 5s": 0.408, "Ba 5p": 0.006}}, "gap_eV": {"r²SCAN": 4.975, "HSE06": 6.05, "dielectric-dependent hybrid": 6.644, "that hybrid with spin–orbit coupling": 6.646}, "structure_before_relaxing_A": {"symbols": ["O", "O", "O", "O", "O", "O", "O", "O", "O", "O", "O", "O", "Zr", "Sn", "Sn", "Zr", "Ba", "Ba", "Ba", "Ba"], "cell": [[5.821, 0.0, 0.0], [0.0, 5.821, 0.0], [0.0, 0.0, 8.399423]], "positions": [[1.309725, 1.600775, -0.210005], [4.220225, 1.309725, 0.210005], [1.600775, 4.511275, -0.210005], [4.511275, 4.220225, 0.210005], [0.291022, 0.0, 2.099856], [2.619478, 2.9105, 2.099856], [1.309725, 1.600775, 4.409717], [4.220225, 1.309725, 3.989706], [1.600775, 4.511275, 4.409717], [4.511275, 4.220225, 3.989706], [-0.291022, 0.0, 6.299567], [3.201522, 2.9105, 6.299567], [0.0, 0.0, 0.0], [2.9105, 2.9105, 0.0], [0.0, 0.0, 4.199711], [2.9105, 2.9105, 4.199711], [2.9105, 0.0, 2.099856], [0.0, 2.9105, 2.099856], [2.9105, 0.0, 6.299567], [0.0, 2.9105, 6.299567]]}, "structure_after_relaxing_A": {"symbols": ["O", "O", "O", "O", "O", "O", "O", "O", "O", "O", "O", "O", "Zr", "Sn", "Sn", "Zr", "Ba", "Ba", "Ba", "Ba"], "cell": [[5.821, 0.0, 0.0], [0.0, 5.821, 0.0], [0.00027, 0.0, 8.394923]], "positions": [[1.464919, 1.464865, 8.393752], [4.356116, 1.464626, 0.001194], [1.465155, 4.356374, 8.393729], [4.356351, 4.356135, 0.001172], [0.001586, 0.000158, 2.10842], [2.909049, 2.910658, 2.089042], [1.445751, 1.445874, 4.198655], [4.375284, 1.445635, 4.19629], [1.445986, 4.375365, 4.198633], [4.375519, 4.375126, 4.196268], [5.819684, -0.000158, 6.286503], [2.912221, 2.910342, 6.305881], [0.0, 0.0, 0.0], [2.9105, 2.9105, 0.0], [0.000135, 0.0, 4.197462], [2.910635, 2.9105, 4.197462], [2.910585, 1.6e-05, 2.09875], [5e-05, 2.910516, 2.098712], [2.910685, -1.6e-05, 6.296173], [0.00022, 2.910484, 6.296211]]}}, {"material": "Sr₀.₅Pb₀.₅Zr₀.₇₅Hf₀.₂₅O₃", "is_an_ordered_model_of_an_alloy": true, "strains_along_the_cell_vectors_in_the_plane_percent": [0.0, 0.0], "principal_strains_in_the_plane_percent": [0.0, 0.0], "strain_along_the_growth_percent": -0.04, "mean_bonds_A": {"Zr–O": 2.103, "Hf–O": 2.088}, "mean_B_O_B_angles_degrees": {"in the plane": 157.1, "across the plane": 157.1}, "electronic_permittivity_r2scan": 4.98, "share_of_exact_exchange": 0.201, "orbitals_of_the_edges_r2scan": {"valence": {"O 2p": 0.769, "Pb 6s": 0.223}, "conduction": {"O 2s": 0.008, "O 2p": 0.02, "Zr 4d": 0.784, "Hf 5d": 0.12, "Pb 6p": 0.065}}, "gap_eV": {"r²SCAN": 3.52, "HSE06": 4.268, "dielectric-dependent hybrid": 4.603, "that hybrid with spin–orbit coupling": 4.338}, "structure_before_relaxing_A": {"symbols": ["O", "O", "O", "O", "O", "O", "O", "O", "O", "O", "O", "O", "Zr", "Zr", "Zr", "Hf", "Sr", "Pb", "Sr", "Pb"], "cell": [[5.821, 0.0, 0.0], [0.0, 5.821, 0.0], [0.0, 0.0, 8.232]], "positions": [[1.309725, 1.600775, -0.205803], [4.220225, 1.309725, 0.205803], [1.600775, 4.511275, -0.205803], [4.511275, 4.220225, 0.205803], [0.291045, 0.0, 2.058], [2.619455, 2.9105, 2.058], [1.309725, 1.600775, 4.321803], [4.220225, 1.309725, 3.910197], [1.600775, 4.511275, 4.321803], [4.511275, 4.220225, 3.910197], [-0.291045, 0.0, 6.174], [3.201545, 2.9105, 6.174], [0.0, 0.0, 0.0], [2.9105, 2.9105, 0.0], [0.0, 0.0, 4.116], [2.9105, 2.9105, 4.116], [2.9105, 0.0, 2.058], [0.0, 2.9105, 2.058], [2.9105, 0.0, 6.174], [0.0, 2.9105, 6.174]]}, "structure_after_relaxing_A": {"symbols": ["O", "O", "O", "O", "O", "O", "O", "O", "O", "O", "O", "O", "Zr", "Zr", "Zr", "Hf", "Sr", "Pb", "Sr", "Pb"], "cell": [[5.821, 0.0, 0.0], [0.0, 5.821, 0.0], [0.001841, -0.000562, 8.228308]], "positions": [[1.275718, 1.638051, 7.877754], [4.138447, 1.230972, 0.270989], [1.684393, 4.589465, 7.957319], [4.547122, 4.182386, 0.350554], [0.41698, 0.075339, 2.058061], [2.505009, 2.969728, 2.066028], [1.303426, 1.621561, 4.459755], [4.155267, 1.257447, 3.842292], [1.667574, 4.56299, 4.386016], [4.519415, 4.198877, 3.768554], [5.405861, -0.075901, 6.170247], [3.317831, 2.85071, 6.162281], [0.0, -0.0, 0.0], [2.9105, 2.9105, 0.0], [0.00092, -0.000281, 4.114154], [2.91142, 2.910219, 4.114154], [2.938221, -0.146801, 2.062392], [-0.049468, 2.827862, 2.06381], [2.884619, 0.146239, 6.165916], [0.051309, 2.992575, 6.164498]]}}], "superlattice": {"thicknesses_A": {"BaZr₀.₅Sn₀.₅O₃": 23.1, "Sr₀.₅Pb₀.₅Zr₀.₇₅Hf₀.₂₅O₃": 26.7}, "atoms_held": [1, 3, 6, 8, 11, 14, 17, 20, 23, 26, 29, 31, 34, 36, 39, 42, 45, 48, 51, 53, 56, 59, 63, 66, 70, 73, 76, 79, 82, 85, 89, 92, 95, 98, 102, 105, 108, 111, 115, 118], "structure_before_relaxing_A": {"symbols": ["O", "O", "O", "O", "O", "O", "O", "O", "O", "O", "O", "O", "O", "O", "O", "O", "O", "O", "O", "O", "O", "O", "O", "O", "O", "O", "O", "O", "O", "O", "O", "O", "O", "Zr", "Zr", "Zr", "Sn", "Sn", "Sn", "Sn", "Sn", "Zr", "Zr", "Zr", "Ba", "Ba", "Ba", "Ba", "Ba", "Ba", "Ba", "Ba", "Ba", "Ba", "Ba", "O", "O", "O", "O", "O", "O", "O", "O", "O", "O", "O", "O", "O", "O", "O", "O", "O", "O", "O", "O", "O", "O", "O", "O", "O", "O", "O", "O", "O", "O", "O", "O", "O", "O", "O", "O", "O", "O", "O", "Zr", "Zr", "Zr", "Zr", "Zr", "Zr", "Zr", "Zr", "Zr", "Zr", "Hf", "Hf", "Hf", "Sr", "Sr", "Sr", "Pb", "Pb", "Pb", "Sr", "Sr", "Sr", "Sr", "Pb", "Pb", "Pb"], "cell": [[5.821, 0.0, 0.0], [0.0, 5.821, 0.0], [0.006726, -0.001826, 49.828039]], "positions": [[1.471375, 1.463038, 49.826868], [1.464919, 1.464865, 8.393752], [1.465189, 1.464865, 16.788675], [4.356386, 1.464626, 8.396117], [4.356656, 1.464626, 16.79104], [1.471611, 4.354548, 49.826845], [1.465155, 4.356374, 8.393729], [1.465425, 4.356374, 16.788652], [4.356621, 4.356135, 8.396095], [4.356891, 4.356135, 16.791018], [0.001586, 0.000158, 2.10842], [0.001856, 0.000158, 10.503343], [5.823126, 0.000158, 18.898266], [2.909049, 2.910658, 2.089042], [2.909319, 2.910658, 10.483965], [2.909589, 2.910658, 18.878888], [1.445751, 1.445874, 4.198655], [1.446021, 1.445874, 12.593578], [1.446291, 1.445874, 20.988501], [4.375284, 1.445635, 4.19629], [4.375554, 1.445635, 12.591213], [4.375824, 1.445635, 20.986136], [1.445986, 4.375365, 4.198633], [1.446256, 4.375365, 12.593556], [1.446526, 4.375365, 20.988479], [4.375519, 4.375126, 4.196268], [4.375789, 4.375126, 12.591191], [4.376059, 4.375126, 20.986114], [5.819684, -0.000158, 6.286503], [5.819954, -0.000158, 14.681426], [2.912221, 2.910342, 6.305881], [2.912491, 2.910342, 14.700804], [2.912761, 2.910342, 23.095727], [-0.0, -0.0, -0.0], [5.82127, -0.0, 8.394923], [5.82154, -0.0, 16.789846], [2.91077, 2.9105, 8.394923], [2.91104, 2.9105, 16.789846], [5.821135, -0.0, 4.197462], [5.821405, -0.0, 12.592385], [5.821675, -0.0, 20.987308], [2.910635, 2.9105, 4.197462], [2.910905, 2.9105, 12.592385], [2.911175, 2.9105, 20.987308], [2.910585, 1.6e-05, 2.09875], [2.910855, 1.6e-05, 10.493673], [2.911125, 1.6e-05, 18.888596], [5.82105, 2.910516, 2.098712], [5.82132, 2.910516, 10.493635], [5.82159, 2.910516, 18.888558], [2.910685, -1.6e-05, 6.296173], [2.910955, -1.6e-05, 14.691096], [5.82122, 2.910484, 6.296211], [5.82149, 2.910484, 14.691134], [5.82176, 2.910484, 23.086057], [1.27508, 1.638473, 24.792561], [1.276921, 1.637911, 33.020869], [1.278762, 1.637349, 41.249177], [4.13965, 1.230832, 25.414104], [4.141491, 1.23027, 33.642412], [4.143332, 1.229708, 41.87072], [4.138447, 1.230972, 0.270989], [1.683755, 4.589887, 24.872126], [1.685596, 4.589325, 33.100434], [1.687437, 4.588763, 41.328742], [4.548325, 4.182246, 25.493669], [4.550166, 4.181684, 33.721977], [4.552007, 4.181122, 41.950285], [4.547122, 4.182386, 0.350554], [0.418183, 0.075199, 27.201176], [0.420024, 0.074637, 35.429484], [0.421865, 0.074075, 43.657792], [2.506212, 2.969588, 27.209143], [2.508053, 2.969026, 35.437451], [2.509894, 2.968464, 43.665759], [1.304629, 1.621421, 29.60287], [1.30647, 1.620859, 37.831178], [1.308311, 1.620297, 46.059486], [4.15647, 1.257307, 28.985407], [4.158311, 1.256745, 37.213715], [4.160152, 1.256183, 45.442023], [1.668777, 4.56285, 29.529131], [1.670618, 4.562288, 37.757439], [1.672459, 4.561726, 45.985747], [4.520618, 4.198737, 28.911669], [4.522459, 4.198175, 37.139977], [4.5243, 4.197613, 45.368285], [5.405223, 5.745521, 23.085054], [5.407064, 5.744959, 31.313362], [5.408905, 5.744397, 39.54167], [5.410746, 5.743835, 47.769978], [3.319034, 2.85057, 31.305396], [3.320875, 2.850008, 39.533704], [3.322716, 2.849446, 47.762012], [5.822203, -0.00014, 25.143115], [5.824044, -0.000702, 33.371423], [5.825885, -0.001264, 41.599731], [2.911703, 2.91036, 25.143115], [2.913544, 2.909798, 33.371423], [2.915385, 2.909236, 41.599731], [2.9105, 2.9105, -0.0], [5.823123, -0.000421, 29.257269], [5.824964, -0.000983, 37.485577], [5.826805, -0.001545, 45.713885], [2.912623, 2.910079, 29.257269], [2.914464, 2.909517, 37.485577], [2.916305, 2.908955, 45.713885], [2.939424, 5.674059, 27.205507], [2.941265, 5.673497, 35.433815], [2.943106, 5.672935, 43.662123], [5.772735, 2.827722, 27.206925], [5.774576, 2.82716, 35.435233], [5.776417, 2.826598, 43.663541], [2.883981, 0.146661, 23.080723], [2.885822, 0.146099, 31.309031], [2.887663, 0.145537, 39.537339], [2.889504, 0.144975, 47.765647], [0.052512, 2.992435, 31.307613], [0.054353, 2.991873, 39.535921], [0.056194, 2.991311, 47.764229]]}, "structure_after_relaxing_A": {"symbols": ["O", "O", "O", "O", "O", "O", "O", "O", "O", "O", "O", "O", "O", "O", "O", "O", "O", "O", "O", "O", "O", "O", "O", "O", "O", "O", "O", "O", "O", "O", "O", "O", "O", "Zr", "Zr", "Zr", "Sn", "Sn", "Sn", "Sn", "Sn", "Zr", "Zr", "Zr", "Ba", "Ba", "Ba", "Ba", "Ba", "Ba", "Ba", "Ba", "Ba", "Ba", "Ba", "O", "O", "O", "O", "O", "O", "O", "O", "O", "O", "O", "O", "O", "O", "O", "O", "O", "O", "O", "O", "O", "O", "O", "O", "O", "O", "O", "O", "O", "O", "O", "O", "O", "O", "O", "O", "O", "O", "O", "Zr", "Zr", "Zr", "Zr", "Zr", "Zr", "Zr", "Zr", "Zr", "Zr", "Hf", "Hf", "Hf", "Sr", "Sr", "Sr", "Pb", "Pb", "Pb", "Sr", "Sr", "Sr", "Sr", "Pb", "Pb", "Pb"], "cell": [[5.821, 0.0, 0.0], [0.0, 5.821, 0.0], [0.006726, -0.001826, 49.828039]], "positions": [[1.296001, 1.634211, 49.667451], [1.464919, 1.464865, 8.393752], [1.448342, 1.480668, 16.763886], [4.356386, 1.464626, 8.396117], [4.343886, 1.454511, 16.814326], [1.688505, 4.597411, 49.666608], [1.465155, 4.356374, 8.393729], [1.476919, 4.372241, 16.754091], [4.356621, 4.356135, 8.396095], [4.369598, 4.344285, 16.80969], [0.094739, 0.01423, 2.115487], [0.001856, 0.000158, 10.503343], [5.896039, -0.012718, 18.896867], [2.813155, 2.920095, 2.103733], [2.909319, 2.910658, 10.483965], [2.839057, 2.919448, 18.867071], [1.484483, 1.407701, 4.256707], [1.446021, 1.445874, 12.593578], [1.510934, 1.382338, 21.085564], [4.408585, 1.474531, 4.173894], [4.375554, 1.445635, 12.591213], [4.428749, 1.501003, 20.866112], [1.412566, 4.337332, 4.251256], [1.446256, 4.375365, 12.593556], [1.418227, 4.351615, 21.089961], [4.348396, 4.402442, 4.173028], [4.375789, 4.375126, 12.591191], [4.316671, 4.437567, 20.918781], [5.79577, -0.000885, 6.291638], [5.819954, -0.000158, 14.681426], [2.933169, 2.911809, 6.31743], [2.912491, 2.910342, 14.700804], [3.084616, 2.825594, 23.056807], [-0.020679, 0.034603, -0.002081], [5.82127, 0.0, 8.394923], [5.828823, 0.000958, 16.786638], [2.91077, 2.9105, 8.394923], [2.905405, 2.913022, 16.785575], [5.827934, -0.002985, 4.205819], [5.821405, 0.0, 12.592385], [5.816043, 0.007119, 20.984268], [2.904027, 2.907368, 4.213815], [2.910905, 2.9105, 12.592385], [2.924894, 2.915994, 20.977876], [2.913437, -0.008732, 2.133501], [2.910855, 1.6e-05, 10.493673], [2.914809, 0.006687, 18.88464], [5.821905, 2.898367, 2.14551], [5.82132, 2.910516, 10.493635], [5.817929, 2.917198, 18.869674], [2.912678, -0.002619, 6.306964], [2.910955, -1.6e-05, 14.691096], [5.820841, 2.908212, 6.307994], [5.82149, 2.910484, 14.691134], [5.834536, 2.940897, 23.026555], [1.264962, 1.634845, 25.000419], [1.276921, 1.637911, 33.020869], [1.29527, 1.613516, 41.255731], [4.115714, 1.175636, 25.303851], [4.141491, 1.23027, 33.642412], [4.129324, 1.215089, 41.854185], [4.145917, 1.238915, 0.107754], [1.71239, 4.592568, 24.860393], [1.685596, 4.589325, 33.100434], [1.66126, 4.562323, 41.2964], [4.598577, 4.122564, 25.340963], [4.550166, 4.181684, 33.721977], [4.544372, 4.183896, 41.92072], [4.604642, 4.140893, 0.148815], [0.362337, -0.190957, 27.201417], [0.420024, 0.074637, 35.429484], [0.39973, -0.124833, 43.648175], [2.573, 3.046566, 27.213907], [2.508053, 2.969026, 35.437451], [2.562788, 3.005455, 43.656715], [1.318766, 1.59147, 29.5526], [1.30647, 1.620859, 37.831178], [1.352656, 1.582023, 46.0015], [4.127754, 1.227392, 28.99796], [4.158311, 1.256745, 37.213715], [4.157237, 1.238587, 45.482436], [1.632366, 4.525495, 29.565488], [1.670618, 4.562288, 37.757439], [1.681675, 4.561831, 45.968656], [4.519602, 4.188035, 28.970775], [4.522459, 4.198175, 37.139977], [4.553018, 4.176254, 45.419897], [5.580515, 5.829797, 23.049112], [5.403813, 5.697364, 31.314102], [5.408905, 5.744397, 39.54167], [5.480589, 5.652732, 47.75929], [3.321453, 2.843933, 31.310089], [3.320875, 2.850008, 39.533704], [3.289275, 2.890554, 47.748744], [5.848248, 0.012339, 25.130779], [5.824044, -0.000702, 33.371423], [5.81647, 0.032256, 41.583636], [2.903806, 2.889904, 25.15055], [2.913544, 2.909798, 33.371423], [2.911602, 2.915197, 41.589415], [2.918605, 2.93895, -0.018162], [5.80331, 0.040377, 29.26964], [5.824964, -0.000983, 37.485577], [5.843157, 0.060341, 45.695854], [2.918553, 2.917236, 29.270042], [2.914464, 2.909517, 37.485577], [2.890744, 2.916675, 45.700251], [2.919113, 5.702339, 27.179741], [2.941265, 5.673497, 35.433815], [2.936006, 5.700402, 43.669862], [5.823669, 3.075727, 27.203843], [5.774576, 2.82716, 35.435233], [5.771835, 3.062865, 43.667329], [2.93741, 0.057138, 23.01425], [2.877857, 0.150403, 31.305905], [2.887663, 0.145537, 39.537339], [2.897149, 0.143645, 47.759854], [0.049364, 3.07057, 31.296786], [0.054353, 2.991873, 39.535921], [-0.081746, 3.157875, 47.791001]]}}, "run_times": ["r²SCAN relaxation of a strained layer in the DFT code, 4 runs (20 atoms): 25 to 206 s each on 16 vCPUs (AMD EPYC, Intel Xeon).", "r²SCAN bands and permittivity of a strained layer in the DFT code, 2 runs (20 atoms): 133 to 177 s each on 16 vCPUs (Intel Xeon).", "r²SCAN, HSE06, dielectric-dependent hybrid and spin–orbit levels of a strained layer in the DFT code, 2 runs (20 atoms): 175 to 319 s each on 16 vCPUs (AMD EPYC, Intel Xeon).", "r²SCAN relaxation of the superlattice (120 atoms): 411 s on 16 vCPUs (Intel Xeon)."]}